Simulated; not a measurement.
{"material": "amorphous Ti₀.₆Al₀.₄O₁.₈ on GaN", "family": "amorphous insulators on GaN and silicon carbide", "design": {"channel": "GaN", "host": "Ti", "guest": "Al", "share": 0.4, "nitrogen": 0}, "what": "one periodic stack of amorphous Ti₀.₆Al₀.₄O₁.₈ and GaN(0001), with two interfaces", "formula": "Al16Ga120Ti24H18N120O81", "method": "Quenched from the melt with the learned potential PET-MAD, and partly relaxed in r²SCAN with the channel's inner planes held. The barriers use this stack's line-up, HSE06 edges for the channel, and dielectric-dependent PBE0 edges for the vibrating glass. The channel is two mirrored halves, whose backs are capped with hydrogen and face each other across a gap.", "check_against_measurements": {"summary": "Barriers for holes were compared with 18 photoemission values from three groups, mostly of simple oxides on GaN. A change of insulator within one group's values was 0.63 eV off, against 1.03 eV for predicting no change, but among the metal oxides alone it was hardly better than predicting no change. Barriers for electrons failed the same check (1.6 eV off, no better than no change), and oxynitrides, the interface's own dipole and the other properties are unchecked.", "properties": {"barrier for holes": {"bar": "missed, with an error in a change of 0.63 eV, where 0.5 was allowed and predicting no change gives 1.03", "least_change_taken_as_resolved": "0.65 eV"}}, "failed": {"barrier for electrons": "an error in a change of 1.63 eV, against a bar of 0.50 and 1.60 for predicting no change"}}, "known_limit": "Against 12 measured cases on GaN and SiC, ten of this method's conduction edges were within about 0.8 eV, as often high as low. MgO's was about 3 eV too low, and that of an oxide of Al and Ti 1.5 eV too high. So a change in the barrier for electrons between insulators was no better than predicting none.", "caveats": ["By our own rule, a cell is partly crystallised if its cations' strongest Bragg peak is over half a perfect crystal's. Glassy ones have 0.15 to 0.4 of it, and some lie between.", "The hybrid's gaps of these glasses can miss those of real films by about 2 eV either way. Silica's is 9.9 eV against a measured 8.9 (Afanas'ev and Stesmans, 2000), and MgO's barriers on GaN are 2.3 eV for holes and 0.1 for electrons, against a measured 1.2 and 2.8 (Supardan and colleagues, 2019)."], "why_null": "On GaN, this method put the conduction edge about 3 eV too low for MgO, and 1.5 eV too high for an oxide of Al and Ti, so it gives no barrier for electrons for insulators like those.", "against_photoemission": "This very pair wasn't compared. In the check's Al₀.₆₄Ti₀.₃₆O₁.₆₈ on GaN, the insulator's conduction edge over the channel's valence edge is 1.55 eV above one group's measured value, and the barrier for holes is 0.66 eV above one group's measured value. This design may miss by another amount.", "quench_ps": 13.8, "partly_crystallised": false, "strongest_bragg_peak_of_the_cations": 0.332, "barriers_ev": {"electrons": null, "holes": 1.245}, "r2scan_gap_at_one_k_point_ev": 2.163, "largest_force_left_ev_angstrom": 0.059, "structure_from_learned_potential": {"lattice_angstrom": [[9.567, 5.524, 0.0], [-9.567, 5.524, 0.0], [0.0, 0.0, 45.587]], "sites_fractional": [["Ga", 0.9983, 0.5046, 0.6124], ["Ga", 0.1601, 0.8361, 0.6161], ["Ga", 0.9983, 0.0071, 0.6176], ["Ga", 0.1692, 0.3433, 0.6142], ["Ga", 0.3297, 0.6796, 0.6182], ["Ga", 0.3336, 0.1726, 0.6155], ["Ga", 0.4952, 0.5017, 0.6115], ["Ga", 0.6608, 0.8332, 0.6135], ["Ga", 0.4988, 0.0037, 0.6159], ["Ga", 0.6661, 0.3364, 0.617], ["Ga", 0.8256, 0.6681, 0.6156], ["Ga", 0.8353, 0.1747, 0.6172], ["N", 0.1631, 0.6727, 0.6005], ["N", 0.3291, 0.0028, 0.6025], ["N", 0.1676, 0.1722, 0.6017], ["N", 0.3316, 0.5129, 0.6009], ["N", 0.4963, 0.8391, 0.6011], ["N", 0.5007, 0.3343, 0.6007], ["N", 0.6631, 0.6683, 0.599], ["N", 0.83, 0.0048, 0.6027], ["N", 0.6673, 0.1703, 0.6022], ["N", 0.8281, 0.5021, 0.6014], ["N", 0.9932, 0.8378, 0.6023], ["N", 0.9998, 0.3372, 0.6006], ["Ga", 0.1673, 0.6679, 0.5584], ["Ga", 0.3327, 0.0001, 0.5591], ["Ga", 0.1668, 0.1669, 0.5589], ["Ga", 0.3326, 0.5025, 0.5584], ["Ga", 0.4987, 0.8335, 0.5587], ["Ga", 0.5006, 0.3327, 0.5582], ["Ga", 0.6669, 0.6671, 0.5575], ["Ga", 0.8334, 0.0011, 0.5593], ["Ga", 0.6672, 0.1671, 0.5592], ["Ga", 0.8317, 0.5, 0.5586], ["Ga", 0.999, 0.834, 0.5593], ["Ga", 0.9997, 0.3332, 0.5582], ["N", 0.0, 0.5, 0.5445], ["N", 0.1667, 0.8333, 0.5445], ["N", 0.0, 0.0, 0.5445], ["N", 0.1667, 0.3333, 0.5445], ["N", 0.3333, 0.6667, 0.5445], ["N", 0.3333, 0.1667, 0.5445], ["N", 0.5, 0.5, 0.5445], ["N", 0.6667, 0.8333, 0.5445], ["N", 0.5, 0.0, 0.5445], ["N", 0.6667, 0.3333, 0.5445], ["N", 0.8333, 0.6667, 0.5445], ["N", 0.8333, 0.1667, 0.5445], ["Ga", 0.0, 0.5, 0.5015], ["Ga", 0.1667, 0.8333, 0.5015], ["Ga", 0.0, 0.0, 0.5015], ["Ga", 0.1667, 0.3333, 0.5015], ["Ga", 0.3333, 0.6667, 0.5015], ["Ga", 0.3333, 0.1667, 0.5015], ["Ga", 0.5, 0.5, 0.5015], ["Ga", 0.6667, 0.8333, 0.5015], ["Ga", 0.5, 0.0, 0.5015], ["Ga", 0.6667, 0.3333, 0.5015], ["Ga", 0.8333, 0.6667, 0.5015], ["Ga", 0.8333, 0.1667, 0.5015], ["N", 0.1667, 0.6667, 0.4875], ["N", 0.3333, 1.0, 0.4875], ["N", 0.1667, 0.1667, 0.4875], ["N", 0.3333, 0.5, 0.4875], ["N", 0.5, 0.8333, 0.4875], ["N", 0.5, 0.3333, 0.4875], ["N", 0.6667, 0.6667, 0.4875], ["N", 0.8333, 1.0, 0.4875], ["N", 0.6667, 0.1667, 0.4875], ["N", 0.8333, 0.5, 0.4875], ["N", 0.0, 0.8333, 0.4875], ["N", 1.0, 0.3333, 0.4875], ["Ga", 0.1667, 0.6667, 0.4446], ["Ga", 0.3333, 1.0, 0.4446], ["Ga", 0.1667, 0.1667, 0.4446], ["Ga", 0.3333, 0.5, 0.4446], ["Ga", 0.5, 0.8333, 0.4446], ["Ga", 0.5, 0.3333, 0.4446], ["Ga", 0.6667, 0.6667, 0.4446], ["Ga", 0.8333, 1.0, 0.4446], ["Ga", 0.6667, 0.1667, 0.4446], ["Ga", 0.8333, 0.5, 0.4446], ["Ga", 0.0, 0.8333, 0.4446], ["Ga", 1.0, 0.3333, 0.4446], ["N", 0.0, 0.5, 0.4305], ["N", 0.1667, 0.8333, 0.4305], ["N", 0.0, 0.0, 0.4305], ["N", 0.1667, 0.3333, 0.4305], ["N", 0.3333, 0.6667, 0.4305], ["N", 0.3333, 0.1667, 0.4305], ["N", 0.5, 0.5, 0.4305], ["N", 0.6667, 0.8333, 0.4305], ["N", 0.5, 0.0, 0.4305], ["N", 0.6667, 0.3333, 0.4305], ["N", 0.8333, 0.6667, 0.4305], ["N", 0.8333, 0.1667, 0.4305], ["Ga", 0.0, 0.5, 0.3876], ["Ga", 0.1667, 0.8333, 0.3876], ["Ga", 0.0, 0.0, 0.3876], ["Ga", 0.1667, 0.3333, 0.3876], ["Ga", 0.3333, 0.6667, 0.3876], ["Ga", 0.3333, 0.1667, 0.3876], ["Ga", 0.5, 0.5, 0.3876], ["Ga", 0.6667, 0.8333, 0.3876], ["Ga", 0.5, 0.0, 0.3876], ["Ga", 0.6667, 0.3333, 0.3876], ["Ga", 0.8333, 0.6667, 0.3876], ["Ga", 0.8333, 0.1667, 0.3876], ["N", 0.1667, 0.6667, 0.3735], ["N", 0.3333, 1.0, 0.3735], ["N", 0.1667, 0.1667, 0.3735], ["N", 0.3333, 0.5, 0.3735], ["N", 0.5, 0.8333, 0.3735], ["N", 0.5, 0.3333, 0.3735], ["N", 0.6667, 0.6667, 0.3735], ["N", 0.8333, 1.0, 0.3735], ["N", 0.6667, 0.1667, 0.3735], ["N", 0.8333, 0.5, 0.3735], ["N", 0.0, 0.8333, 0.3735], ["N", 1.0, 0.3333, 0.3735], ["H", 0.3333, 1.0, 0.3512], ["H", 0.1667, 0.1667, 0.3512], ["H", 0.3333, 0.5, 0.3512], ["H", 0.5, 0.8333, 0.3512], ["H", 0.6667, 0.6667, 0.3512], ["H", 0.6667, 0.1667, 0.3512], ["H", 0.8333, 0.5, 0.3512], ["H", 0.0, 0.8333, 0.3512], ["H", 1.0, 0.3333, 0.3512], ["Ga", 0.9997, 0.498, 0.0002], ["Ga", 0.1681, 0.8367, 0.999], ["Ga", 0.0011, 0.0031, 0.0011], ["Ga", 0.1617, 0.3346, 0.0006], ["Ga", 0.3407, 0.6656, 0.9987], ["Ga", 0.3293, 0.1745, 0.0004], ["Ga", 0.5027, 0.5002, 0.9985], ["Ga", 0.6717, 0.8376, 0.0016], ["Ga", 0.4958, 0.9947, 0.0002], ["Ga", 0.6636, 0.3305, 0.0024], ["Ga", 0.8349, 0.6665, 0.0017], ["Ga", 0.8314, 0.1639, 0.0027], ["N", 0.1708, 0.6683, 0.0119], ["N", 0.332, 0.005, 0.0126], ["N", 0.1637, 0.1694, 0.0152], ["N", 0.3346, 0.4979, 0.0135], ["N", 0.5013, 0.8321, 0.015], ["N", 0.4986, 0.3354, 0.0151], ["N", 0.6678, 0.6672, 0.0135], ["N", 0.8356, 0.0002, 0.0162], ["N", 0.6613, 0.1615, 0.0143], ["N", 0.8331, 0.4976, 0.0145], ["N", 0.0029, 0.8358, 0.0142], ["N", 0.9966, 0.3347, 0.0156], ["Ga", 0.1678, 0.667, 0.0561], ["Ga", 0.3332, 0.001, 0.0564], ["Ga", 0.1663, 0.1672, 0.0574], ["Ga", 0.3339, 0.4998, 0.0564], ["Ga", 0.5001, 0.8329, 0.0572], ["Ga", 0.4994, 0.334, 0.0573], ["Ga", 0.6662, 0.6663, 0.0568], ["Ga", 0.8339, 0.9998, 0.058], ["Ga", 0.6657, 0.1655, 0.0572], ["Ga", 0.8337, 0.4995, 0.0573], ["Ga", 0.0009, 0.8342, 0.057], ["Ga", 0.0, 0.3338, 0.0576], ["N", 0.0, 0.5, 0.071], ["N", 0.1667, 0.8333, 0.071], ["N", 0.0, 0.0, 0.071], ["N", 0.1667, 0.3333, 0.071], ["N", 0.3333, 0.6667, 0.071], ["N", 0.3333, 0.1667, 0.071], ["N", 0.5, 0.5, 0.071], ["N", 0.6667, 0.8333, 0.071], ["N", 0.5, 0.0, 0.071], ["N", 0.6667, 0.3333, 0.071], ["N", 0.8333, 0.6667, 0.071], ["N", 0.8333, 0.1667, 0.071], ["Ga", 0.0, 0.5, 0.1139], ["Ga", 0.1667, 0.8333, 0.1139], ["Ga", 0.0, 0.0, 0.1139], ["Ga", 0.1667, 0.3333, 0.1139], ["Ga", 0.3333, 0.6667, 0.1139], ["Ga", 0.3333, 0.1667, 0.1139], ["Ga", 0.5, 0.5, 0.1139], ["Ga", 0.6667, 0.8333, 0.1139], ["Ga", 0.5, 0.0, 0.1139], ["Ga", 0.6667, 0.3333, 0.1139], ["Ga", 0.8333, 0.6667, 0.1139], ["Ga", 0.8333, 0.1667, 0.1139], ["N", 0.1667, 0.6667, 0.128], ["N", 0.3333, 1.0, 0.128], ["N", 0.1667, 0.1667, 0.128], ["N", 0.3333, 0.5, 0.128], ["N", 0.5, 0.8333, 0.128], ["N", 0.5, 0.3333, 0.128], ["N", 0.6667, 0.6667, 0.128], ["N", 0.8333, 1.0, 0.128], ["N", 0.6667, 0.1667, 0.128], ["N", 0.8333, 0.5, 0.128], ["N", 0.0, 0.8333, 0.128], ["N", 1.0, 0.3333, 0.128], ["Ga", 0.1667, 0.6667, 0.1709], ["Ga", 0.3333, 1.0, 0.1709], ["Ga", 0.1667, 0.1667, 0.1709], ["Ga", 0.3333, 0.5, 0.1709], ["Ga", 0.5, 0.8333, 0.1709], ["Ga", 0.5, 0.3333, 0.1709], ["Ga", 0.6667, 0.6667, 0.1709], ["Ga", 0.8333, 1.0, 0.1709], ["Ga", 0.6667, 0.1667, 0.1709], ["Ga", 0.8333, 0.5, 0.1709], ["Ga", 0.0, 0.8333, 0.1709], ["Ga", 1.0, 0.3333, 0.1709], ["N", 0.0, 0.5, 0.185], ["N", 0.1667, 0.8333, 0.185], ["N", 0.0, 0.0, 0.185], ["N", 0.1667, 0.3333, 0.185], ["N", 0.3333, 0.6667, 0.185], ["N", 0.3333, 0.1667, 0.185], ["N", 0.5, 0.5, 0.185], ["N", 0.6667, 0.8333, 0.185], ["N", 0.5, 0.0, 0.185], ["N", 0.6667, 0.3333, 0.185], ["N", 0.8333, 0.6667, 0.185], ["N", 0.8333, 0.1667, 0.185], ["Ga", 0.0, 0.5, 0.2279], ["Ga", 0.1667, 0.8333, 0.2279], ["Ga", 0.0, 0.0, 0.2279], ["Ga", 0.1667, 0.3333, 0.2279], ["Ga", 0.3333, 0.6667, 0.2279], ["Ga", 0.3333, 0.1667, 0.2279], ["Ga", 0.5, 0.5, 0.2279], ["Ga", 0.6667, 0.8333, 0.2279], ["Ga", 0.5, 0.0, 0.2279], ["Ga", 0.6667, 0.3333, 0.2279], ["Ga", 0.8333, 0.6667, 0.2279], ["Ga", 0.8333, 0.1667, 0.2279], ["N", 0.1667, 0.6667, 0.2419], ["N", 0.3333, 1.0, 0.2419], ["N", 0.1667, 0.1667, 0.2419], ["N", 0.3333, 0.5, 0.2419], ["N", 0.5, 0.8333, 0.2419], ["N", 0.5, 0.3333, 0.2419], ["N", 0.6667, 0.6667, 0.2419], ["N", 0.8333, 1.0, 0.2419], ["N", 0.6667, 0.1667, 0.2419], ["N", 0.8333, 0.5, 0.2419], ["N", 0.0, 0.8333, 0.2419], ["N", 1.0, 0.3333, 0.2419], ["H", 0.3333, 1.0, 0.2643], ["H", 0.1667, 0.1667, 0.2643], ["H", 0.3333, 0.5, 0.2643], ["H", 0.5, 0.8333, 0.2643], ["H", 0.6667, 0.6667, 0.2643], ["H", 0.6667, 0.1667, 0.2643], ["H", 0.8333, 0.5, 0.2643], ["H", 0.0, 0.8333, 0.2643], ["H", 1.0, 0.3333, 0.2643], ["O", 0.0037, 0.0235, 0.9608], ["Al", 0.5341, 0.8419, 0.9438], ["O", 0.774, 0.4296, 0.7754], ["O", 0.0038, 0.8906, 0.7123], ["O", 0.4965, 0.262, 0.7133], ["O", 0.0554, 0.0811, 0.857], ["O", 0.9037, 0.2407, 0.7669], ["O", 0.4491, 0.9259, 0.9617], ["O", 0.0991, 0.6684, 0.8587], ["O", 0.3235, 0.4011, 0.9185], ["O", 0.827, 0.8732, 0.8096], ["O", 0.5224, 0.4976, 0.9573], ["Ti", 0.0624, 0.9212, 0.7575], ["Ti", 0.0938, 0.6112, 0.8129], ["Ti", 0.003, 0.6599, 0.9424], ["O", 0.0283, 0.0801, 0.7594], ["O", 0.3153, 0.2183, 0.9612], ["O", 0.6254, 0.3119, 0.9629], ["Al", 0.0376, 0.2498, 0.678], ["Al", 0.6403, 0.9815, 0.8322], ["O", 0.3619, 0.8633, 0.7628], ["Ti", 0.0969, 0.6789, 0.6764], ["O", 0.1213, 0.2522, 0.8038], ["Ti", 0.7396, 0.4983, 0.8081], ["O", 0.8393, 0.1645, 0.963], ["O", 0.6733, 0.5125, 0.7327], ["Ti", 0.8565, 0.7066, 0.7212], ["Ti", 0.645, 0.1823, 0.9112], ["Al", 0.403, 0.8624, 0.6836], ["O", 0.6663, 0.3082, 0.6583], ["Ti", 0.4906, 0.4907, 0.7379], ["O", 0.9231, 0.8087, 0.8571], ["Al", 0.6193, 0.8072, 0.7255], ["O", 0.7553, 0.5032, 0.8549], ["O", 0.0727, 0.7617, 0.7498], ["O", 0.3602, 0.3605, 0.7618], ["O", 0.7282, 0.929, 0.7527], ["O", 0.9985, 0.4947, 0.9578], ["O", 0.4041, 0.2781, 0.8632], ["Ti", 0.8887, 0.099, 0.7445], ["O", 0.2328, 0.7297, 0.7064], ["O", 0.1191, 0.8247, 0.6562], ["O", 0.0025, 0.0478, 0.6562], ["O", 0.3998, 0.6679, 0.9601], ["Al", 0.0432, 0.0395, 0.6925], ["O", 0.9404, 0.6471, 0.9059], ["O", 0.5391, 0.6666, 0.752], ["O", 0.6123, 0.7763, 0.6515], ["O", 0.0215, 0.3839, 0.6981], ["O", 0.5224, 0.8414, 0.7032], ["Al", 0.9524, 0.8271, 0.8179], ["Al", 0.4901, 0.1658, 0.8011], ["O", 0.4475, 0.1173, 0.9276], ["Al", 0.3319, 0.9389, 0.9358], ["O", 0.4843, 0.881, 0.8609], ["O", 0.4294, 0.4851, 0.7018], ["Al", 0.5938, 0.8665, 0.8874], ["Ti", 0.6736, 0.3456, 0.741], ["O", 0.0936, 0.9317, 0.7966], ["O", 0.1862, 0.3571, 0.6542], ["O", 0.9361, 0.6093, 0.7011], ["Ti", 0.8749, 0.3708, 0.6809], ["Ti", 0.497, 0.1747, 0.6763], ["O", 0.2022, 0.1179, 0.9067], ["Al", 0.3254, 0.3459, 0.6742], ["O", 0.4745, 0.4763, 0.6514], ["Ti", 0.9575, 0.2599, 0.8055], ["O", 0.925, 0.104, 0.7054], ["Al", 0.8921, 0.9489, 0.8698], ["Al", 0.4018, 0.1019, 0.7346], ["O", 0.3992, 0.0091, 0.7036], ["Ti", 0.1839, 0.2374, 0.9328], ["Ti", 0.4984, 0.3124, 0.94], ["O", 0.6045, 0.3581, 0.9061], ["O", 0.5129, 0.0271, 0.8132], ["Ti", 0.6888, 0.776, 0.7853], ["O", 0.3326, 0.1685, 0.8055], ["O", 0.181, 0.2155, 0.6959], ["O", 0.1677, 0.8324, 0.9566], ["O", 0.9384, 0.655, 0.815], ["O", 0.4907, 0.0153, 0.6564], ["O", 0.2807, 0.7534, 0.8216], ["O", 0.715, 0.739, 0.7057], ["Ti", 0.9273, 0.6469, 0.8667], ["O", 0.6028, 0.3177, 0.8211], ["O", 0.5213, 0.723, 0.9125], ["Ti", 0.2073, 0.7215, 0.7466], ["O", 0.6262, 0.9914, 0.9162], ["O", 0.6918, 0.876, 0.9616], ["O", 0.5317, 0.1834, 0.7629], ["O", 0.8791, 0.2287, 0.6569], ["O", 0.2444, 0.0683, 0.7499], ["O", 0.8521, 0.9199, 0.9074], ["Ti", 0.5844, 0.3256, 0.8644], ["Ti", 0.8651, 0.0189, 0.9391], ["O", 0.8745, 0.6659, 0.9626], ["O", 0.6575, 0.5976, 0.7993], ["O", 0.5704, 0.8341, 0.8046], ["O", 0.9901, 0.5198, 0.6528], ["O", 0.725, 0.9243, 0.8604], ["O", 0.8038, 0.1305, 0.8228], ["O", 0.0057, 0.4321, 0.823], ["O", 0.1306, 0.3443, 0.9615], ["O", 0.1431, 0.5887, 0.776], ["O", 0.6174, 0.1815, 0.872], ["Al", 0.9615, 0.3149, 0.9425], ["O", 0.0012, 0.1985, 0.9199], ["Ti", 0.2914, 0.8314, 0.8648], ["Ti", 0.2272, 0.2028, 0.7813], ["Ti", 0.6191, 0.6412, 0.67], ["O", 0.2955, 0.8296, 0.9051], ["O", 0.3009, 0.7279, 0.6554], ["O", 0.7678, 0.642, 0.6545], ["Ti", 0.2281, 0.1182, 0.8677], ["Al", 0.4223, 0.8567, 0.7978], ["O", 0.8512, 0.7717, 0.7583], ["Al", 0.4354, 0.5647, 0.9347], ["O", 0.3646, 0.2034, 0.6572], ["O", 0.8224, 0.2971, 0.9179], ["O", 0.2586, 0.9713, 0.8593], ["O", 0.759, 0.2994, 0.7147]]}, "structure_after_r2scan": {"lattice_angstrom": [[9.567, 5.524, 0.0], [-9.567, 5.524, 0.0], [0.0, 0.0, 45.587]], "sites_fractional": [["Ga", 0.9992, 0.5006, 0.6126], ["Ga", 0.1596, 0.8319, 0.616], ["Ga", 0.9984, 0.0031, 0.6171], ["Ga", 0.1688, 0.3382, 0.6143], ["Ga", 0.3295, 0.6751, 0.6176], ["Ga", 0.3341, 0.1683, 0.6154], ["Ga", 0.4943, 0.4975, 0.6121], ["Ga", 0.6616, 0.8301, 0.6131], ["Ga", 0.4992, 0.9993, 0.6154], ["Ga", 0.6661, 0.3321, 0.6169], ["Ga", 0.8256, 0.6642, 0.6157], ["Ga", 0.8348, 0.17, 0.6165], ["N", 0.163, 0.6693, 0.6005], ["N", 0.3293, 0.9988, 0.6025], ["N", 0.1679, 0.1679, 0.6016], ["N", 0.3311, 0.5084, 0.6011], ["N", 0.4965, 0.8347, 0.6009], ["N", 0.501, 0.3314, 0.6009], ["N", 0.6627, 0.664, 0.5993], ["N", 0.8308, 0.0013, 0.6023], ["N", 0.6672, 0.1667, 0.6019], ["N", 0.8292, 0.4988, 0.6017], ["N", 0.9932, 0.8338, 0.6024], ["N", 0.0002, 0.3338, 0.6006], ["Ga", 0.1671, 0.6675, 0.5584], ["Ga", 0.3326, 0.9996, 0.5591], ["Ga", 0.1669, 0.1664, 0.5588], ["Ga", 0.3326, 0.502, 0.5586], ["Ga", 0.4988, 0.8331, 0.5585], ["Ga", 0.5007, 0.3326, 0.5583], ["Ga", 0.6668, 0.6664, 0.5576], ["Ga", 0.8334, 0.0007, 0.5591], ["Ga", 0.6671, 0.1667, 0.5591], ["Ga", 0.8319, 0.4997, 0.5587], ["Ga", 0.9989, 0.8335, 0.5592], ["Ga", 0.9999, 0.333, 0.5582], ["N", 0.0, 0.5, 0.5445], ["N", 0.1667, 0.8333, 0.5445], ["N", 0.0, 0.0, 0.5445], ["N", 0.1667, 0.3333, 0.5445], ["N", 0.3333, 0.6667, 0.5445], ["N", 0.3333, 0.1667, 0.5445], ["N", 0.5, 0.5, 0.5445], ["N", 0.6667, 0.8333, 0.5445], ["N", 0.5, 0.0, 0.5445], ["N", 0.6667, 0.3333, 0.5445], ["N", 0.8333, 0.6667, 0.5445], ["N", 0.8333, 0.1667, 0.5445], ["Ga", 0.0, 0.5, 0.5015], ["Ga", 0.1667, 0.8333, 0.5015], ["Ga", 0.0, 0.0, 0.5015], ["Ga", 0.1667, 0.3333, 0.5015], ["Ga", 0.3333, 0.6667, 0.5015], ["Ga", 0.3333, 0.1667, 0.5015], ["Ga", 0.5, 0.5, 0.5015], ["Ga", 0.6667, 0.8333, 0.5015], ["Ga", 0.5, 0.0, 0.5015], ["Ga", 0.6667, 0.3333, 0.5015], ["Ga", 0.8333, 0.6667, 0.5015], ["Ga", 0.8333, 0.1667, 0.5015], ["N", 0.1667, 0.6667, 0.4875], ["N", 0.3333, 1.0, 0.4875], ["N", 0.1667, 0.1667, 0.4875], ["N", 0.3333, 0.5, 0.4875], ["N", 0.5, 0.8333, 0.4875], ["N", 0.5, 0.3333, 0.4875], ["N", 0.6667, 0.6667, 0.4875], ["N", 0.8333, 1.0, 0.4875], ["N", 0.6667, 0.1667, 0.4875], ["N", 0.8333, 0.5, 0.4875], ["N", 0.0, 0.8333, 0.4875], ["N", 1.0, 0.3333, 0.4875], ["Ga", 0.1667, 0.6667, 0.4446], ["Ga", 0.3333, 1.0, 0.4446], ["Ga", 0.1667, 0.1667, 0.4446], ["Ga", 0.3333, 0.5, 0.4446], ["Ga", 0.5, 0.8333, 0.4446], ["Ga", 0.5, 0.3333, 0.4446], ["Ga", 0.6667, 0.6667, 0.4446], ["Ga", 0.8333, 1.0, 0.4446], ["Ga", 0.6667, 0.1667, 0.4446], ["Ga", 0.8333, 0.5, 0.4446], ["Ga", 0.0, 0.8333, 0.4446], ["Ga", 1.0, 0.3333, 0.4446], ["N", 0.0, 0.5, 0.4305], ["N", 0.1667, 0.8333, 0.4305], ["N", 0.0, 0.0, 0.4305], ["N", 0.1667, 0.3333, 0.4305], ["N", 0.3333, 0.6667, 0.4305], ["N", 0.3333, 0.1667, 0.4305], ["N", 0.5, 0.5, 0.4305], ["N", 0.6667, 0.8333, 0.4305], ["N", 0.5, 0.0, 0.4305], ["N", 0.6667, 0.3333, 0.4305], ["N", 0.8333, 0.6667, 0.4305], ["N", 0.8333, 0.1667, 0.4305], ["Ga", 0.0, 0.5, 0.3876], ["Ga", 0.1667, 0.8333, 0.3876], ["Ga", 0.0, 0.0, 0.3876], ["Ga", 0.1667, 0.3333, 0.3876], ["Ga", 0.3333, 0.6667, 0.3876], ["Ga", 0.3333, 0.1667, 0.3876], ["Ga", 0.5, 0.5, 0.3876], ["Ga", 0.6667, 0.8333, 0.3876], ["Ga", 0.5, 0.0, 0.3876], ["Ga", 0.6667, 0.3333, 0.3876], ["Ga", 0.8333, 0.6667, 0.3876], ["Ga", 0.8333, 0.1667, 0.3876], ["N", 0.1667, 0.6667, 0.3735], ["N", 0.3333, 1.0, 0.3735], ["N", 0.1667, 0.1667, 0.3735], ["N", 0.3333, 0.5, 0.3735], ["N", 0.5, 0.8333, 0.3735], ["N", 0.5, 0.3333, 0.3735], ["N", 0.6667, 0.6667, 0.3735], ["N", 0.8333, 1.0, 0.3735], ["N", 0.6667, 0.1667, 0.3735], ["N", 0.8333, 0.5, 0.3735], ["N", 0.0, 0.8333, 0.3735], ["N", 1.0, 0.3333, 0.3735], ["H", 0.3333, 1.0, 0.3512], ["H", 0.1667, 0.1667, 0.3512], ["H", 0.3333, 0.5, 0.3512], ["H", 0.5, 0.8333, 0.3512], ["H", 0.6667, 0.6667, 0.3512], ["H", 0.6667, 0.1667, 0.3512], ["H", 0.8333, 0.5, 0.3512], ["H", 0.0, 0.8333, 0.3512], ["H", 1.0, 0.3333, 0.3512], ["Ga", 0.002, 0.4967, 0.0], ["Ga", 0.1706, 0.8354, 0.9988], ["Ga", 0.0042, 0.0026, 0.0012], ["Ga", 0.1647, 0.334, 0.0004], ["Ga", 0.3438, 0.6645, 0.9986], ["Ga", 0.3322, 0.1735, 0.0002], ["Ga", 0.5054, 0.4986, 0.9982], ["Ga", 0.6749, 0.8368, 0.0016], ["Ga", 0.4985, 0.9927, 0.0001], ["Ga", 0.6664, 0.3292, 0.0019], ["Ga", 0.8379, 0.6656, 0.0014], ["Ga", 0.8341, 0.1629, 0.0022], ["N", 0.1733, 0.6672, 0.0118], ["N", 0.3348, 0.0037, 0.0124], ["N", 0.1672, 0.1693, 0.015], ["N", 0.3376, 0.497, 0.0135], ["N", 0.5041, 0.8308, 0.015], ["N", 0.5018, 0.3342, 0.0148], ["N", 0.6705, 0.666, 0.0133], ["N", 0.8387, 0.9999, 0.0161], ["N", 0.6641, 0.1602, 0.0142], ["N", 0.8355, 0.4967, 0.0144], ["N", 0.0056, 0.8349, 0.014], ["N", 0.9992, 0.3336, 0.0154], ["Ga", 0.1681, 0.6668, 0.056], ["Ga", 0.3335, 0.0009, 0.0563], ["Ga", 0.1667, 0.1674, 0.0573], ["Ga", 0.3342, 0.4996, 0.0564], ["Ga", 0.5003, 0.8327, 0.0572], ["Ga", 0.4997, 0.3339, 0.0571], ["Ga", 0.6665, 0.6661, 0.0567], ["Ga", 0.8341, 0.9999, 0.0579], ["Ga", 0.666, 0.1653, 0.0571], ["Ga", 0.8339, 0.4993, 0.0572], ["Ga", 0.0012, 0.8341, 0.0569], ["Ga", 0.0002, 0.3337, 0.0575], ["N", 0.0, 0.5, 0.071], ["N", 0.1667, 0.8333, 0.071], ["N", 0.0, 0.0, 0.071], ["N", 0.1667, 0.3333, 0.071], ["N", 0.3333, 0.6667, 0.071], ["N", 0.3333, 0.1667, 0.071], ["N", 0.5, 0.5, 0.071], ["N", 0.6667, 0.8333, 0.071], ["N", 0.5, 0.0, 0.071], ["N", 0.6667, 0.3333, 0.071], ["N", 0.8333, 0.6667, 0.071], ["N", 0.8333, 0.1667, 0.071], ["Ga", 0.0, 0.5, 0.1139], ["Ga", 0.1667, 0.8333, 0.1139], ["Ga", 0.0, 0.0, 0.1139], ["Ga", 0.1667, 0.3333, 0.1139], ["Ga", 0.3333, 0.6667, 0.1139], ["Ga", 0.3333, 0.1667, 0.1139], ["Ga", 0.5, 0.5, 0.1139], ["Ga", 0.6667, 0.8333, 0.1139], ["Ga", 0.5, 0.0, 0.1139], ["Ga", 0.6667, 0.3333, 0.1139], ["Ga", 0.8333, 0.6667, 0.1139], ["Ga", 0.8333, 0.1667, 0.1139], ["N", 0.1667, 0.6667, 0.128], ["N", 0.3333, 1.0, 0.128], ["N", 0.1667, 0.1667, 0.128], ["N", 0.3333, 0.5, 0.128], ["N", 0.5, 0.8333, 0.128], ["N", 0.5, 0.3333, 0.128], ["N", 0.6667, 0.6667, 0.128], ["N", 0.8333, 1.0, 0.128], ["N", 0.6667, 0.1667, 0.128], ["N", 0.8333, 0.5, 0.128], ["N", 0.0, 0.8333, 0.128], ["N", 1.0, 0.3333, 0.128], ["Ga", 0.1667, 0.6667, 0.1709], ["Ga", 0.3333, 1.0, 0.1709], ["Ga", 0.1667, 0.1667, 0.1709], ["Ga", 0.3333, 0.5, 0.1709], ["Ga", 0.5, 0.8333, 0.1709], ["Ga", 0.5, 0.3333, 0.1709], ["Ga", 0.6667, 0.6667, 0.1709], ["Ga", 0.8333, 1.0, 0.1709], ["Ga", 0.6667, 0.1667, 0.1709], ["Ga", 0.8333, 0.5, 0.1709], ["Ga", 0.0, 0.8333, 0.1709], ["Ga", 1.0, 0.3333, 0.1709], ["N", 0.0, 0.5, 0.185], ["N", 0.1667, 0.8333, 0.185], ["N", 0.0, 0.0, 0.185], ["N", 0.1667, 0.3333, 0.185], ["N", 0.3333, 0.6667, 0.185], ["N", 0.3333, 0.1667, 0.185], ["N", 0.5, 0.5, 0.185], ["N", 0.6667, 0.8333, 0.185], ["N", 0.5, 0.0, 0.185], ["N", 0.6667, 0.3333, 0.185], ["N", 0.8333, 0.6667, 0.185], ["N", 0.8333, 0.1667, 0.185], ["Ga", 0.0, 0.5, 0.2279], ["Ga", 0.1667, 0.8333, 0.2279], ["Ga", 0.0, 0.0, 0.2279], ["Ga", 0.1667, 0.3333, 0.2279], ["Ga", 0.3333, 0.6667, 0.2279], ["Ga", 0.3333, 0.1667, 0.2279], ["Ga", 0.5, 0.5, 0.2279], ["Ga", 0.6667, 0.8333, 0.2279], ["Ga", 0.5, 0.0, 0.2279], ["Ga", 0.6667, 0.3333, 0.2279], ["Ga", 0.8333, 0.6667, 0.2279], ["Ga", 0.8333, 0.1667, 0.2279], ["N", 0.1667, 0.6667, 0.2419], ["N", 0.3333, 1.0, 0.2419], ["N", 0.1667, 0.1667, 0.2419], ["N", 0.3333, 0.5, 0.2419], ["N", 0.5, 0.8333, 0.2419], ["N", 0.5, 0.3333, 0.2419], ["N", 0.6667, 0.6667, 0.2419], ["N", 0.8333, 1.0, 0.2419], ["N", 0.6667, 0.1667, 0.2419], ["N", 0.8333, 0.5, 0.2419], ["N", 0.0, 0.8333, 0.2419], ["N", 1.0, 0.3333, 0.2419], ["H", 0.3333, 1.0, 0.2643], ["H", 0.1667, 0.1667, 0.2643], ["H", 0.3333, 0.5, 0.2643], ["H", 0.5, 0.8333, 0.2643], ["H", 0.6667, 0.6667, 0.2643], ["H", 0.6667, 0.1667, 0.2643], ["H", 0.8333, 0.5, 0.2643], ["H", 0.0, 0.8333, 0.2643], ["H", 1.0, 0.3333, 0.2643], ["O", 0.0112, 0.0216, 0.9609], ["Al", 0.5398, 0.8364, 0.9437], ["O", 0.7837, 0.4136, 0.7744], ["O", 0.0071, 0.8654, 0.7116], ["O", 0.4986, 0.2471, 0.7131], ["O", 0.0642, 0.0681, 0.8573], ["O", 0.9118, 0.2202, 0.7666], ["O", 0.4567, 0.9228, 0.9615], ["O", 0.1064, 0.6529, 0.8597], ["O", 0.3258, 0.3976, 0.9179], ["O", 0.8316, 0.8488, 0.8087], ["O", 0.5248, 0.4905, 0.9573], ["Ti", 0.0663, 0.8955, 0.756], ["Ti", 0.102, 0.5916, 0.8121], ["Ti", 0.0082, 0.6557, 0.9428], ["O", 0.0318, 0.0557, 0.7574], ["O", 0.3223, 0.2142, 0.9607], ["O", 0.6363, 0.3091, 0.9623], ["Al", 0.0317, 0.2204, 0.6767], ["Al", 0.6509, 0.9631, 0.832], ["O", 0.3843, 0.8301, 0.7624], ["Ti", 0.1009, 0.669, 0.6764], ["O", 0.1248, 0.2246, 0.8037], ["Ti", 0.7516, 0.4812, 0.8075], ["O", 0.8449, 0.1615, 0.9626], ["O", 0.673, 0.4921, 0.7318], ["Ti", 0.8485, 0.6799, 0.7197], ["Ti", 0.6534, 0.1758, 0.9113], ["Al", 0.407, 0.8489, 0.6836], ["O", 0.6663, 0.2982, 0.6577], ["Ti", 0.4864, 0.4634, 0.7385], ["O", 0.9329, 0.7961, 0.8568], ["Al", 0.6133, 0.7832, 0.727], ["O", 0.7649, 0.49, 0.8545], ["O", 0.1043, 0.753, 0.7532], ["O", 0.3627, 0.3278, 0.7623], ["O", 0.7301, 0.9015, 0.7536], ["O", 0.0029, 0.4907, 0.9577], ["O", 0.4109, 0.2657, 0.8619], ["Ti", 0.8909, 0.0746, 0.7447], ["O", 0.235, 0.7157, 0.7062], ["O", 0.1188, 0.8133, 0.6562], ["O", 0.0002, 0.035, 0.6563], ["O", 0.4054, 0.6639, 0.9602], ["Al", 0.0409, 0.0156, 0.6926], ["O", 0.9466, 0.6398, 0.9062], ["O", 0.537, 0.641, 0.7529], ["O", 0.6187, 0.7749, 0.6513], ["O", 0.0223, 0.3585, 0.6981], ["O", 0.5186, 0.8142, 0.7032], ["Al", 0.9632, 0.8126, 0.8175], ["Al", 0.5031, 0.147, 0.8008], ["O", 0.4546, 0.1104, 0.9274], ["Al", 0.3381, 0.9322, 0.9356], ["O", 0.4914, 0.8678, 0.8608], ["O", 0.4177, 0.4585, 0.7035], ["Al", 0.6007, 0.857, 0.8874], ["Ti", 0.6784, 0.3282, 0.7406], ["O", 0.0981, 0.9261, 0.7957], ["O", 0.1835, 0.3363, 0.6541], ["O", 0.9372, 0.5878, 0.7016], ["Ti", 0.8822, 0.3572, 0.6813], ["Ti", 0.5017, 0.1629, 0.6759], ["O", 0.2121, 0.1127, 0.9071], ["Al", 0.3219, 0.3281, 0.6747], ["O", 0.4717, 0.472, 0.6522], ["Ti", 0.9676, 0.2416, 0.8051], ["O", 0.9193, 0.0768, 0.7052], ["Al", 0.9016, 0.9351, 0.8702], ["Al", 0.4077, 0.0887, 0.7341], ["O", 0.408, 0.9953, 0.7036], ["Ti", 0.1899, 0.2327, 0.9326], ["Ti", 0.5059, 0.3052, 0.9396], ["O", 0.6091, 0.3505, 0.9055], ["O", 0.526, 0.0078, 0.8122], ["Ti", 0.689, 0.751, 0.7858], ["O", 0.3437, 0.1433, 0.8057], ["O", 0.1777, 0.1913, 0.6956], ["O", 0.1738, 0.8286, 0.9565], ["O", 0.9503, 0.6415, 0.8143], ["O", 0.4934, 0.0036, 0.656], ["O", 0.2862, 0.7373, 0.8218], ["O", 0.7106, 0.7208, 0.7062], ["Ti", 0.9361, 0.6339, 0.867], ["O", 0.615, 0.2997, 0.8208], ["O", 0.529, 0.7162, 0.9129], ["Ti", 0.2246, 0.6974, 0.7468], ["O", 0.6341, 0.9842, 0.9158], ["O", 0.698, 0.8732, 0.9617], ["O", 0.5389, 0.165, 0.7622], ["O", 0.8782, 0.2139, 0.6564], ["O", 0.2492, 0.0454, 0.7494], ["O", 0.8656, 0.9136, 0.908], ["Ti", 0.5921, 0.3151, 0.8636], ["Ti", 0.8717, 0.0136, 0.939], ["O", 0.8798, 0.6644, 0.9624], ["O", 0.6627, 0.5729, 0.7986], ["O", 0.576, 0.8082, 0.8065], ["O", 0.9973, 0.5078, 0.6532], ["O", 0.7336, 0.9088, 0.8609], ["O", 0.8139, 0.1099, 0.8222], ["O", 0.0128, 0.4136, 0.8231], ["O", 0.1356, 0.34, 0.9611], ["O", 0.1524, 0.5624, 0.7762], ["O", 0.6236, 0.171, 0.8723], ["Al", 0.9678, 0.3106, 0.9421], ["O", 0.0074, 0.1926, 0.9196], ["Ti", 0.2969, 0.8157, 0.8653], ["Ti", 0.2294, 0.1679, 0.7823], ["Ti", 0.6194, 0.6364, 0.6695], ["O", 0.3056, 0.8195, 0.9058], ["O", 0.302, 0.718, 0.6554], ["O", 0.7681, 0.635, 0.6546], ["Ti", 0.2366, 0.1062, 0.8681], ["Al", 0.4311, 0.8336, 0.7987], ["O", 0.8621, 0.7417, 0.757], ["Al", 0.4391, 0.5588, 0.9348], ["O", 0.369, 0.1944, 0.6571], ["O", 0.8318, 0.2935, 0.9168], ["O", 0.2645, 0.9562, 0.8601], ["O", 0.7591, 0.2789, 0.7139]]}, "definitions": "The barrier for holes is the channel's valence edge less the insulator's, and that for electrons is the insulator's conduction edge less the channel's. By our own rule, the glass's valence edge passes over one filled level for every 20 anions, which in oxides usually puts it 0.2 to 0.7 eV under the highest, and with nitrogen can put it further. Its conduction edge passes over up to as many empty levels that are spread over fewer than ten atoms.", "run_times": ["r²SCAN and HSE06 on the channel's crystal (4 atoms): 11 s on 16 vCPUs (Intel Xeon).", "melt, quench and vibrations of the glass with PET-MAD, 6 runs (112 atoms): 2,667 to 2,996 s each on 4 vCPUs (AMD EPYC).", "r²SCAN relaxation of the glass in the DFT code, 6 runs (112 atoms): 187 to 575 s each on 16 vCPUs (AMD EPYC, Intel Xeon).", "levels of the glass in the DFT code, once with HSE06 and twice with dielectric-dependent PBE0, 6 runs (112 atoms): 313 to 1,207 s each on 16 vCPUs (AMD EPYC, Intel Xeon).", "melt and quench of the insulator on the channel with PET-MAD, 10 runs (289 atoms): 1,029 to 2,101 s each on 16 vCPUs (AMD EPYC, Intel Xeon).", "r²SCAN relaxation of the stack in the DFT code, 10 runs (379 atoms): 300 to 1,077 s each on 16 vCPUs (AMD EPYC, Intel Xeon)."]}